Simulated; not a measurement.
{"formula": "Ba2ZnMoO6", "space_group": "Fm-3m", "property": "point defect", "of": {"defect": "La on Ba's site"}, "method": {"name": "HSE06 supercell at one k-point, with the atoms held where r²SCAN left them after a search in PBEsol, and corrected for its size", "program": "VASP 6.6.1, with our DFT code for the band gap and the permittivities, and pydefect 0.10.1 for the correction", "known_error": "Twenty donors' levels were 0.13 eV from measured ones on average, but the eight deeper than 0.1 eV were 0.3 off and the worst 1.2."}, "notes": ["Charges from +1 to −1 were calculated, in a supercell of 60 atoms whose images lie 9.9 Å apart. There, at one mean-value k-point, away from Γ, VASP relaxed nine defect structures with PBEsol, and then, with r²SCAN, the best at each charge that the defect held. A relaxation stops, often at its first step in the second functional, once it is predicted to gain under 4 meV more in the first or 8 meV in the second, and that gain is counted. One that runs out of steps may have up to 50 meV left. The size correction (after Kumagai and Oba) uses a static permittivity of 39.", "Only the nearest neighbours are listed, so longer bonds may be left out.", "In such a compound of Mo, HSE06's gap may be too wide as well as too narrow, and the levels' depths err with it.", "The remaining notes are on the crystal's structure and ground state.", "The gap in r²SCAN is typically 20 to 30% too narrow, by our tests."], "caution": "Some of these results are doubtful; see the notes after them.", "values": {"host_band_gap_eV": 3.62, "stable_charges": [1, 0], "further_charges_may_be_stable": true, "transition_levels": [{"charges": "+1/0", "above_valence_band_eV": 3.24, "below_conduction_band_eV": 0.39}]}, "structure": {"cell": {"a": 8.111}, "sites": [["Ba", "8c", 0.25, 0.25, 0.25], ["Zn", "4a", 0, 0, 0], ["Mo", "4b", 0.5, 0.5, 0.5], ["O", "24e", 0.2626, 0, 0]], "relaxed_in": "r²SCAN", "starting_structure": "a calculated one from the Materials Cloud three-dimensional crystals database, as copied in the data set Massive Atomic Diversity"}, "ground_state": {"method": "r²SCAN", "program": "our DFT code", "energy_above_hull_meV_per_atom": 0, "magnetic_order": "none"}, "notes_on_the_results": {"notes": ["VASP then ran HSE06 on two of the defect's structures and on the perfect cell, with the atoms held. Those are the states that were stable in r²SCAN or might become so, with any other spin that lay lowest in PBEsol but that neither of the two could hold, and the hybrid hasn't tested any other charge. The valence-band top is the perfect cell's highest level, moved by r²SCAN's step from its k-point to the true top, and the gap of 3.6 eV is HSE06's by our DFT code.", "As the Fermi level rises through the gap, the defect's charge goes from +1 to 0. (+1/0) lies 3.24 eV above the valence-band top and 0.39 eV below the conduction-band bottom. No negative state was found to be stable in the gap (but no starting structure put a second electron into the first one's distortion).", "Counting from the valence-band top, the study from r²SCAN's energies, in the same gap, has (+1/0) at 3.05 eV. That study's energy at a charge of 0 isn't plain r²SCAN's, whose self-interaction tends to spread a carrier. The trapped electron's energy is taken from its orbital, as calculated in the same structure without that carrier.", "At a charge of +1, it has 12 O at 2.72 to 2.83 Å, where Ba had 12 O at 2.87 Å. At a charge of 0, with one unpaired electron and 80% of the atoms' spin on one Mo, it has 12 O at 2.52 to 2.99 Å, where Ba had 12 O at 2.87 Å.", "With self-interaction taken out, the study in r²SCAN traps an electron 0.58 eV from the conduction-band bottom, at a charge of 0. Methods can differ by half an eV or more on such a carrier, even on one structure.", "Where La has a partly filled d or f shell, its levels are less sure, since its structures and spins come from semilocal functionals, and a hybrid too can misplace such a shell. At a charge of −1 the extra electrons spread widely from each of the search's usual starting structures that settled in PBEsol, whose conduction band lies too low. A DX centre isn't ruled out."]}, "run_times": {"this_property": ["Our DFT code, r²SCAN single point (10 atoms, 4×4×4 k-mesh): 4 s on 4 vCPUs (Intel Xeon 6975P-C).", "Our DFT code, HSE06 single point with band energies (10 atoms, 4×4×4 k-mesh, bands at 2 k-points): 24 s on 16 vCPUs (AMD EPYC).", "Our DFT code, r²SCAN single point with band energies (10 atoms, 5×5×5 k-mesh, bands at 4 k-points): 4 s on 4 vCPUs (AMD EPYC).", "Our DFT code, r²SCAN DFPT Γ-point phonons, permittivity and Born charges with their ground state (10 atoms, 5×5×5 k-mesh, further k-points of its own for the field's response): 19 s on 16 vCPUs (AMD EPYC).", "pydefect, finite-size charge corrections, 13 runs: 2 to 3 s each on 4 vCPUs, summing to 28 s.", "Its runs, timed or not, include those on the perfect crystal, and the semilocal search for the defect's structures."]}}